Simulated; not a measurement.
{"formula": "CoBO3", "space_group": "R-3c", "property": "point defect", "of": {"defect": "interstitial O"}, "method": {"name": "r²SCAN supercell at one k-point, searched from several starting structures in PBEsol, corrected for its size, and set against HSE06's band edges", "program": "VASP 6.6.1, with our DFT code for the band edges and the permittivity, and pydefect 0.10.1 for the correction"}, "notes": ["Charges from 0 to −2 were calculated, in a supercell of 110 atoms whose images lie 9.5 Å apart. There, at one mean-value k-point, away from Γ, VASP relaxed nine defect structures with PBEsol, and then, with r²SCAN, the best at each charge that the defect held. A relaxation stops, often at its first step in the second functional, once it is predicted to gain under 4 meV more in the first or 8 meV in the second, and that gain is counted. One that runs out of steps may have up to 50 meV left. The size correction (after Kumagai and Oba) uses a static permittivity of 8.8.", "The remaining notes are on the crystal's structure and ground state.", "The gap in r²SCAN is typically 20 to 30% too narrow, by our tests."], "caution": "Some of these results are doubtful; see the notes after them.", "structure": {"cell": {"a": 4.448, "c": 13.652}, "sites": [["Co", "6b", 0, 0, 0], ["B", "6a", 0, 0, 0.25], ["O", "18e", 0.3086, 0, 0.25]], "relaxed_in": "r²SCAN", "starting_structure": "a calculated one from the Open Quantum Materials Database"}, "values": {"host_band_gap_eV": 3.27, "stable_charges": [0], "further_charges_may_be_stable": true, "transition_levels": [], "formation_energy_with_fermi_level_at_valence_band_top_eV": {"0": 4.47, "-2": 11.14}, "formation_energy_with_fermi_level_in_mid_gap_eV": 4.47, "growth_for_these_energies": {"chemical_potentials_from_elements_at_0_K_eV": {"O": -0.78}, "in_equilibrium_with": ["the phases into which the crystal would decompose, in its place", "solid Co₂O₃ (structure by analogy)", "solid Co₃O₄ from the Materials Project"]}}, "ground_state": {"method": "r²SCAN", "program": "our DFT code", "energy_above_hull_meV_per_atom": 42, "magnetic_order": "none"}, "notes_on_the_results": {"notes": ["Aligned by the mean electrostatic potential, HSE06's valence-band top lies 1.38 eV below r²SCAN's, and its conduction-band bottom 0.75 eV above r²SCAN's, whose gap is 1.14 eV with the supercell's settings. Unless it is said below, a deep level stays put while those edges move, so its depth changes by that edge's shift.", "The defect is neutral at every Fermi level, with no level in the gap. No negative state was found to be stable in the gap (though the crossing (0/−2) lies only 0.07 eV inside the conduction band).", "At a charge of 0, it has 1 O at 1.44 Å and 1 B at 1.52 Å, and one O atom has moved 0.7 Å away from it.", "At a charge of −2 it or the atoms near it can rearrange, but the best such structure that was found misses being stable by 0.13 eV where it comes nearest: it has 2 B at 1.50 to 1.53 Å and 1 Co at 1.83 Å, and one O atom has moved 1.0 Å away from it.", "By these energies the crystal can't form from O₂ at 1000 K and 1 bar (−1.10 eV for O), so, of the growths that its competing phases allow, the one that needs the least of that gas is taken, whether or not it is the best. These energies put the crystal 42 meV per atom above its competing phases of other formulas, so it is taken as level with them, which narrows the chemical potentials' range or fixes them. From its element at 0 K, whatever else that would form, it costs 0.78 eV less.", "No run was made at a positive charge, since the search stops where PBEsol shows no level of the defect's own for more holes, so such a state isn't ruled out. Not every starting structure settled in the search for a distortion that traps a hole at a charge of −2, so a lower state at a charge of −1 may have been missed.", "These further numbers aren't settled. At a charge of −1 the search for a trapped hole found one that is bound by 1.64 eV, but its level reached the gap's other edge, where this method can't follow it. The distortion that traps the hole costs 0.28 eV, so that its light would peak at 1.35 eV.", "Only its likeliest places were calculated, so a lower one may have been missed. Only the nearest neighbours are listed, so longer bonds may be left out. The host's Co may turn high-spin beside a defect, which wasn't sought, so lower states may have been missed. HSE06 may make the gap of a non-magnetic compound of Co far too wide, as it does pyrite's by over 1 eV, so levels may lie nearer one edge or both than is given. The edges' error also passes into the formation energies of charged states, and of those with a shallow or localised carrier."], "on_the_method": {"known_error": "This sort of defect wasn't checked systematically, but donors' levels deeper than 0.1 eV were 0.4 eV from measured ones on average, and anion vacancies' 0.6 eV; formation energies were 0.5 eV off for Schottky and Frenkel pairs, nearly all in halides, and a like calculation of neutral oxygen vacancies was 0.8 eV off."}}, "run_times": {"this_property": ["Our DFT code, r²SCAN single point (10 atoms, 100 k-points): 5 s on 4 vCPUs (Intel Xeon).", "Our DFT code, HSE06 single point with band energies (10 atoms, 200 k-points, bands at 2 k-points): 50 s on 16 vCPUs (Intel Xeon).", "Our DFT code, r²SCAN single point with band energies (10 atoms, 245 k-points, bands at 4 k-points): 5 s on 4 vCPUs (Intel Xeon).", "Our DFT code, r²SCAN DFPT Γ-point phonons, permittivity and Born charges with their ground state (10 atoms, 320 k-points, further k-points of its own for the field's response): 26 s on 16 vCPUs (Intel Xeon).", "pydefect, finite-size charge corrections, 14 runs: 2 to 5 s each on 4 vCPUs (AMD EPYC), summing to 42 s.", "Its runs, timed or not, include those on the perfect crystal, and any on an element, but not those behind its hull of competing phases."]}}